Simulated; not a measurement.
{"formula": "AgScSeS", "space_group": "R3m", "property": "Raman spectrum", "method": {"name": "harmonic modes at Γ, from force constants, Born charges and Raman tensors by perturbation theory in r²SCAN, with Placzek's formula for a powder's areas at 532 nm and 300 K, off resonance", "program": "The DFT code, with our own scripts for the modes, their symmetries and their areas", "known_error": "In our tests on 40 insulators, half of 110 measured Raman lines were met within 1.4%, and nine in ten within 7%; the line of largest area was the one that is measured strongest in 8 of 10 crystals (whose spectra we took from memory), and no efficiency was set against a measured one."}, "notes": ["Strongest means of largest area. Widths aren't calculated, and a narrow line may stand taller.", "Only a few kinds of bond are examined in naming a mode's motion, so it may also stretch others.", "Stability away from Γ wasn't calculated.", "The remaining notes are on the crystal's structure and ground state.", "r²SCAN puts Cu's and Ag's filled d levels too high, so such a compound's gap is typically 0.6 to 1.1 eV too narrow, and can close."], "caution": "Some of these results are doubtful; see the notes after them.", "values": {"lines_allowed_by_symmetry": 6, "strongest_line_cm-1": 50, "strongest_line_percent_of_area": 49, "strongest_line_efficiency_1e-9_per_cm_per_sr": 3000, "total_efficiency_1e-9_per_cm_per_sr": 6100, "lines": [{"frequency_cm-1": 50, "symmetry": "E", "area_percent_of_strongest": 100, "kinetic_energy_and_motion": "Ag 57%, Sc 19%"}, {"frequency_cm-1": 145, "symmetry": "E", "area_percent_of_strongest": 29, "kinetic_energy_and_motion": "Se 60%, Sc 25%"}, {"frequency_cm-1": 151, "symmetry": "A1", "area_percent_of_strongest": 13, "kinetic_energy_and_motion": "Ag 52%, Se 44%"}, {"frequency_cm-1": 237, "symmetry": "E", "area_percent_of_strongest": 13, "kinetic_energy_and_motion": "S 60%, Sc 40%; stretches Sc–S"}, {"frequency_cm-1": 243, "symmetry": "A1", "area_percent_of_strongest": 41, "kinetic_energy_and_motion": "Sc 52%, Se 27%, S 16%"}, {"frequency_cm-1": 344, "symmetry": "A1", "area_percent_of_strongest": 9, "kinetic_energy_and_motion": "S 72%, Sc 27%; stretches Sc–S and Ag–S"}], "optical_modes_by_where_symmetry_allows_them": {"Raman and infrared": "3A1 + 3E"}, "mean_electronic_permittivity": 8.02}, "structure": {"cell": {"a": 3.856, "c": 20.85}, "sites": [["Ag", "3a", 0, 0, 0], ["Sc", "3a", 0, 0, 0.1557], ["Se", "3a", 0, 0, 0.4111], ["S", "3a", 0, 0, 0.8835]], "relaxed_in": "r²SCAN", "starting_structure": "a calculated one, made by putting other elements into a structure from the Materials Project or the Crystallography Open Database and relaxing it with the learned potential PET-OMat"}, "ground_state": {"method": "r²SCAN", "program": "dft", "energy_above_hull_meV_per_atom": 16, "magnetic_order": "none"}, "notes_on_the_results": {"notes": ["With a least direct gap of only 2.04 eV in r²SCAN, the Raman strengths are rough, and in our test a gap of 1.2 eV gave ZnO the wrong strongest line. They grow fast as a gap narrows, so any error in the gap shows in them, and a laser of 2.33 eV that is near the real gap, or above it, gives other strengths, by resonance.", "Polar modes are given at their transverse frequencies, with only the Raman area that is scattered within about 15 cm⁻¹ of those. Their longitudinal and oblique waves scatter at other frequencies, up to 370 cm⁻¹, and are left out of the lines, the total and the shares."]}, "run_times": {"this_property": ["r²SCAN DFPT Γ-point phonons, permittivity and Born charges with their ground state (4 atoms, 196 k-points, further k-points of its own for the field's response): 27 s on 4 vCPUs (AMD EPYC 9R45).", "r²SCAN DFPT Raman tensors and χ⁽²⁾ with their ground state (4 atoms, 6×6×6 k-mesh, 12×12×12 k-mesh for the density and further k-points of its own for the field's response): 7 s on one H100 GPU.", "Together these used 1.8 vCPU-minutes and 7 s of an H100."]}}